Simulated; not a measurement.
{"formula": "NaBeAsO4", "space_group": "I-4", "property": "band gap", "method": {"name": "HSE06, without phonons or spin–orbit coupling, but for the values that name the coupling", "program": "dft"}, "notes": ["Coordinates of k are in the reciprocal axes of the conventional cell."], "structure": {"cell": {"a": 4.886, "c": 7.059}, "sites": [["Na", "2a", 0, 0, 0], ["Be", "2c", 0, 0.5, 0.25], ["As", "2b", 0, 0, 0.5], ["O", "8g", 0.1403, 0.2514, 0.3684]], "relaxed_in": "r²SCAN", "starting_structure": "a calculated one from the Alexandria database"}, "values": {"band_gap_eV": 6.48, "gap_type": "indirect", "valence_top_at": "zone-boundary point k = (0.5, 0, 0.5)", "conduction_bottom_at": "Γ", "least_direct_gap_eV": 6.77, "least_direct_gap_at": "Γ", "band_gap_with_spin_orbit_eV": 6.48}, "ground_state": {"method": "r²SCAN", "program": "dft", "energy_above_hull_meV_per_atom": 0, "band_gap_eV": 5.25, "magnetic_order": "none"}, "notes_on_the_results": {"notes": ["Spin–orbit coupling doesn't change the gap in r²SCAN on this structure, and so is taken not to change HSE06's."], "on_the_method": {"known_error": "In our tests on 19 crystals other than halides to which it gave over 6 eV, HSE06 missed the measured gap, mostly an edge of absorption, by 0.65 eV on average, and was usually too narrow."}}, "run_times": {"this_property": ["HSE06 single point (7 atoms, 4×4×4 k-mesh): 4 s on 16 vCPUs (AMD EPYC 9R45).", "r²SCAN+SOC single point with band energies (7 atoms, 5×5×5 k-mesh, with a search for the band edges over many further k-points): 9 s on 16 vCPUs (AMD EPYC).", "Together these used 3.5 vCPU-minutes.", "Of these, the runs added for a study of the band edges with spin–orbit coupling (methods run: r²SCAN+SOC) used 2.4 vCPU-minutes.", "A calculation may also rest on runs that weren't added for it."]}}